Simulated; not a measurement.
{"formula": "K2CaCl6", "space_group": "C2/m", "property": "band gap", "method": {"name": "HSE06, without phonons or spin–orbit coupling, but for the values that name the coupling", "program": "dft"}, "notes": ["HSE06's band edges were sought on its k-mesh, at points where the ground state's bands lie at or near their edges, and where its own levels pointed to a narrower gap. So a place that symmetry doesn't fix is usually taken from those bands, and is only rough.", "Coordinates of k are in the reciprocal axes of the conventional cell."], "structure": {"cell": {"a": 14.447, "b": 4.283, "c": 9.209, "beta": 115.95}, "sites": [["K", "4i", 0.2075, 0, 0.6845], ["Ca", "2a", 0, 0, 0], ["Cl", "4i", 0.1437, 0, 0.3088], ["Cl", "4i", 0.3863, 0, 0.0415], ["Cl", "4i", 0.4677, 0, 0.3734]], "relaxed_in": "r²SCAN+rVV10", "starting_structure": "a calculated one from the Alexandria database"}, "values": {"band_gap_eV": 4.04, "gap_type": "indirect, but nearly direct", "valence_top_at": "Γ", "conduction_bottom_at": "near k = (0.29, 0, −0.29)", "least_direct_gap_eV": 4.06, "least_direct_gap_at": "Γ", "band_gap_with_spin_orbit_eV": 4.03}, "ground_state": {"method": "r²SCAN+rVV10", "program": "dft", "energy_above_hull_meV_per_atom": 61, "band_gap_eV": 3.05, "magnetic_order": "none"}, "notes_on_the_results": {"notes": ["At their nearest, the two edges' k-points lie 0.20 Å⁻¹ apart.", "The gap with spin–orbit coupling is HSE06's, less the 0.01 eV that the coupling takes from the gap in r²SCAN on this structure."], "on_the_method": {"known_error": "In our tests on ten ionic halides to which it gave 4 to 6 eV, HSE06 was 1.1 to 2.6 eV narrower than the measured band gap."}}, "run_times": {"this_property": ["HSE06 single point with band energies (9 atoms, 24 k-points, bands at 5 k-points): 14 s on 16 vCPUs (Intel Xeon).", "r²SCAN single point, 2 runs (9 atoms): 7 s (48 k-points) and 16 s (189 k-points) on 4 vCPUs (Intel Xeon).", "r²SCAN single point with band energies, 2 runs (9 atoms, 48 k-points): 9 s (bands at 28 k-points) and 20 s (bands at 86 k-points) on 4 vCPUs (Intel Xeon).", "r²SCAN+SOC single point with band energies (9 atoms, 48 k-points, with a search for the band edges over many further k-points): 10 s on 16 vCPUs (Intel Xeon).", "Together these used 9.9 vCPU-minutes.", "Of these, the runs added for a study of the band edges with spin–orbit coupling (methods run: r²SCAN, r²SCAN+SOC) used 6.1 vCPU-minutes.", "A calculation may also rest on runs that weren't added for it."]}}